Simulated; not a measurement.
{"formula": "Sr8In2Sn", "space_group": "Immm", "property": "orbital make-up of the electronic states", "method": {"name": "r²SCAN, with Löwdin's projections of the states", "program": "our DFT code", "known_error": "In our tests on 61 crystals, our DFT code and VASP agreed within 0.05 eV on a centre and 1 point on a share nine times in ten, but another choice of orbitals often changes a share by 10 to 60% of itself, and typically moves a centre by 0.1 eV, or by 0.3 for an early metal's d and 0.7 for a metal's p."}, "notes": ["Our DFT code projects the states on free atoms' orbitals, made orthogonal by Löwdin's method, and our own script averages over energy, so counts and shares are approximate.", "A shell's centre is the mean energy of the middle 80% of its filled states, over all its element's atoms, and its marks are the means around their 10% and 90% points. Its count includes its share of the bonds, so a formally empty shell has one too.", "Energies are from the Fermi level, and states are counted down to −17 eV. A shell may have gaps between its marks, so its centre is a mean and needn't be a level. Weight in a distant band can pull a mark far out, and the centre too.", "Densities of states are of both spins, and are converged to about 5%, except beside narrow peaks and in dips. Those at the Fermi level are averaged over about 0.1 eV, so beside a steep edge they take in its tail.", "The rest of the states lies in shells that aren't named, such as most elements' outer s, or in no orbital, as between the atoms. Most metals' empty p shells aren't projected on, so their neighbours' counts and shares take in part of that weight.", "The empty d shell of Sr is projected on for the shares, and not for the counts.", "The d shell of Sr is wide enough to take in part of the neighbours' states, so its weight at the Fermi level can be too high.", "These states are calculated without spin–orbit coupling, which would split In 5p and Sn 5p."], "caution": "The crystal's structure or ground state is in some doubt; see the notes after the results.", "structure": {"cell": {"a": 5.651, "b": 9.043, "c": 16.97}, "sites": [["Sr", "4g", 0, 0.3068, 0], ["Sr", "4i", 0, 0, 0.149], ["Sr", "8l", 0, 0.2208, 0.3421], ["In", "4j", 0.5, 0, 0.3107], ["Sn", "2b", 0, 0.5, 0.5]], "relaxed_in": "r²SCAN", "starting_structure": "a calculated one from the Alexandria database"}, "values": {"filled_shells": {"In 5s": {"electrons_per_atom": 1.6, "centre_eV": -5.22, "lower_mark_eV": -5.6, "upper_mark_eV": -3.6}, "In 5p": {"electrons_per_atom": 3.8, "centre_eV": -1.1, "lower_mark_eV": -2.3, "upper_mark_eV": -0.5}, "Sn 5s": {"electrons_per_atom": 1.8, "centre_eV": -7.08, "lower_mark_eV": -7.2, "upper_mark_eV": -5.8}, "Sn 5p": {"electrons_per_atom": 4.3, "centre_eV": -1.72, "lower_mark_eV": -2.6, "upper_mark_eV": -0.9}}, "states_at_the_fermi_level_per_eV_per_atom": 0.36, "mean_states_per_eV_per_atom_in_ranges_from_the_fermi_level": {"−1.5 to 0 eV": 0.72, "−0.3 to 0 eV": 0.35, "0 to 0.3 eV": 0.51, "0 to 1.5 eV": 1.01}, "shares_at_the_fermi_level_percent": {"Sr 4d": 71, "In 5p": 7, "Sn 5p": 2, "In 5s": 1, "the rest": 19}, "states_at_the_fermi_level_per_eV_per_atom_of_its_element": {"Sr 4d": 0.35, "In 5s": 0.01, "In 5p": 0.14, "Sn 5s": 0.005, "Sn 5p": 0.079}}, "ground_state": {"method": "r²SCAN", "program": "our DFT code", "energy_above_hull_meV_per_atom": 98, "magnetic_order": "ferromagnetic", "kind_of_order_is_decided_in_this_method": false}, "notes_on_the_results": {"notes": ["Within 1.5 eV of the Fermi level the density of states, per eV and atom and averaged over about 0.1 eV, is highest (1.31) at +1.35 eV. Within 1.5 eV of the Fermi level it is lowest (0.35) at −0.30 eV.", "The remaining notes are on the crystal's structure and ground state.", "Another structure of this formula, one from Alexandria in space group C2/m, lies 70 meV per atom below the crystal.", "DFT often gives a metal weak moments that the real one lacks, so this one's may not be real."]}, "run_times": {"this_property": ["Our DFT code, r²SCAN single point with density of states, 2 runs (11 atoms, 7×7×7 k-mesh, 12×12×12 k-mesh for the density of states, spin-polarised): 4.4 to 4.7 min each on 16 vCPUs (Intel Xeon).", "Of these, the runs added for the analysis of the shells (methods run: r²SCAN) used 71 vCPU-minutes.", "Of these, the runs added for the analysis of the Fermi level (methods run: r²SCAN) used 75 vCPU-minutes.", "A calculation may also rest on runs that weren't added for it."]}}